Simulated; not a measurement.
{"formula": "Bi2(SO4)(TeO3)2", "space_group": "C2/c", "property": "doping limits", "method": {"name": "r²SCAN supercells of the charged native defects, at one k-point, corrected for their size, and set against HSE06's band edges", "program": "VASP 6.6.1, with our DFT code for the band edges and the permittivity, and pydefect 0.10.1 for the correction", "known_error": "Where two crystals' limits differed by 0.75 eV or more, the one with the lower value had reached the higher measured carrier density in 26 of 26 p-type pairs, mostly against three oxides, and 36 of 47 n-type ones, and in wide gaps the limits can be too hopeful by 0.7 eV or more."}, "notes": ["A limit is the Fermi level at which the first of these native defects costs nothing, and says nothing of whether a dopant dissolves or is shallow.", "The remaining notes are on the crystal's structure and ground state.", "With spin–orbit coupling a gap in r²SCAN is usually too narrow, so it needn't be nearer the real one than the gap without."], "values": {"host_band_gap_eV": 4.94, "p_type_limit_above_valence_band_eV": null, "n_type_limit_below_conduction_band_eV": null, "growth_for_these_limits": "the best for each doping"}, "structure": {"cell": {"a": 15.829, "b": 7.563, "c": 8.117, "beta": 112.79}, "sites": [["Bi", "8f", 0.1814, 0.1479, 0.1436], ["Te", "8f", 0.1139, 0.4263, 0.4647], ["S", "4e", 0, 0.8979, 0.25], ["O", "8f", 0.0128, 0.214, 0.9083], ["O", "8f", 0.0833, 0.0093, 0.2988], ["O", "8f", 0.1244, 0.3703, 0.2461], ["O", "8f", 0.1957, 0.2665, 0.6218], ["O", "8f", 0.2013, 0.3879, 0.0056]], "relaxed_in": "r²SCAN", "starting_structure": "a calculated one from the Materials Cloud three-dimensional crystals database, as copied in the data set Massive Atomic Diversity"}, "ground_state": {"method": "r²SCAN", "program": "our DFT code", "energy_above_hull_meV_per_atom": 0, "magnetic_order": "none"}, "notes_on_the_results": {"notes": ["The limits are from vacancies of Bi, Te, S and O; the vacancies of whole TeO₃ and SO₄ groups; interstitial Bi, Te, S and O; the antisites Bi on Te, Bi on S, Bi on O, Te on Bi, Te on S, Te on O, S on Bi, S on Te, S on O, O on Bi, O on Te and O on S. Of the sites of O, only three were calculated. Net charges are in brackets, with any spin. The elements' usual charges are no guide here, so each is taken with its electrons paired at growing charges of both signs, up to one that is too great for it, and beyond 4 only as far as its ions' full charges lead. Unpaired electrons are tried where one of those states has a level for them. A listed state needn't be the defect's stable one anywhere in the gap, and at a high charge may include carriers that the host traps beside it. A defect that rebuilds its bonds in a way that wasn't calculated may cost less, which would make a limit too hopeful. No group was calculated as an interstitial. The supercell has 90 atoms, and its images lie 9.6 Å apart. There, at one mean-value k-point, away from Γ, VASP relaxed 430 defect structures with PBEsol, and then, with r²SCAN, each defect's best at each charge that it held. A relaxation stops, often at its first step in the second functional, once it is predicted to gain under 4 meV more in the first or 8 meV in the second, and that gain is counted. One that runs out of steps may have up to 50 meV left. The size correction (after Kumagai and Oba) uses a static permittivity of 14 to 21 by axis.", "Aligned by the mean electrostatic potential, HSE06's valence-band top lies 0.62 eV below r²SCAN's, and its conduction-band bottom 0.29 eV above r²SCAN's, whose gap is 4.03 eV with the supercell's settings. These values leave out spin–orbit coupling, which narrows the ground state's gap by 0.38 eV. HSE06 can make a gap this wide too narrow, and both limits too hopeful. In our tests the limits were up to 0.7 eV too hopeful in main-group oxides and nitrides, and the gaps fell shortest in salts, while those of titanates and a tantalate were about right. The chemical potentials are bounded by the crystal's competing phases, calculated in our DFT code with r²SCAN at 0 K, and by O₂ at 1000 K and 1 bar, with free energies from CODATA and the NIST-JANAF tables. Any lower form of its own formula is ignored.", "p-type limit: not settled, since the whole cell rearranged around one form of interstitial Bi (3+), interstitial Bi (5+), one form of interstitial Te (6+), one form of Bi on O (5+), one form of Bi on O (4+, spin 1/2), Te on O (6+) and one form of S on O (6+), which might pin first. The structures that did settle put it at 1.35 eV or more, counted from the valence-band top into the gap. With the Fermi level at that value, Te on Bi (+) and the SO₄ vacancy (2+) cost nothing. This is with chemical potentials, counted from the elements at 0 K, of −2.00 eV for Bi, −1.18 eV for Te, −2.72 eV for S and −1.10 eV for O, in equilibrium with O₂ gas at 1000 K and 1 bar and solid Bi₂O₂(SO₄) from OQMD. The limit depends on how stable solid Bi₂O₂(SO₄) really is, for which only a predicted structure was used.", "In that growth, with the Fermi level at the valence-band top, the formation energies, in the order in which the donors would pin it, are −1.35 eV for Te on Bi (+), −2.70 eV for the SO₄ vacancy (2+), −2.48 eV for the O vacancy (2+), −2.47 eV for the TeO₃ vacancy (2+), −4.72 eV for interstitial Te (4+), −2.20 eV for S on Te (2+), −5.07 eV for interstitial Te (5+, spin 1/2), −5.04 eV for Bi on O (5+), −2.79 eV for interstitial Bi (3+), −3.59 eV for interstitial S (4+), −4.96 eV for S on O (6+), −3.19 eV for Te on O (4+), −4.42 eV for interstitial Te (6+), −2.71 eV for Bi on O (4+, spin 1/2), −3.35 eV for S on O (5+, spin 1/2), −1.92 eV for interstitial Te (3+, spin 1/2), −2.35 eV for S on O (4+), −1.70 eV for Bi on O (3+), −1.43 eV for Te on O (3+, spin 1/2), −1.13 eV for interstitial S (3+, spin 1/2), −0.82 eV for interstitial O (4+), −0.57 eV for S on O (3+, spin 1/2), −0.36 eV for interstitial O (3+, spin 1/2), −0.08 eV for S on Te (+, spin 1/2), −0.08 eV for interstitial O (2+, spin 1), −0.04 eV for interstitial Te (2+), 0.05 eV for Te on O (2+), 0.21 eV for interstitial Bi (2+, spin 1/2), 0.46 eV for interstitial S (2+), 0.83 eV for S on O (2+), 0.42 eV for Bi on Te (+), 0.99 eV for Te on S (2+), 1.00 eV for Bi on O (2+, spin 1/2), 0.65 eV for the TeO₃ vacancy (+, spin 1/2), 2.04 eV for Bi on S (3+), 1.53 eV for the Te vacancy (2+, spin 1), 0.97 eV for the SO₄ vacancy (+, spin 1/2), 4.37 eV for the Te vacancy (4+), 2.66 eV for Bi on S (2+, spin 1/2), 1.45 eV for S on Bi (+), 1.46 eV for interstitial O (+, spin 1/2), 3.23 eV for the S vacancy (2+), 1.88 eV for interstitial Bi (+), 4.30 eV for O on Bi (2+, spin 1/2), 2.50 eV for Te on S (+, spin 1/2), 2.71 eV for interstitial Te (+, spin 1/2), 5.61 eV for O on S (2+), 2.98 eV for Te on O (+, spin 1/2), 3.04 eV for Bi on O (+), 3.13 eV for the Te vacancy (+, spin 1/2), 3.45 eV for Bi on S (+), 3.48 eV for interstitial S (+, spin 1/2), 4.02 eV for the S vacancy (+, spin 1/2), 4.14 eV for S on O (+, spin 1/2), 5.38 eV for O on S (+, spin 1/2) and 5.71 eV for O on Bi (+). Where a defect costs more at a greater charge, by these energies it never takes that charge with the Fermi level in the gap. For the Bi vacancy (+), the Bi vacancy (3+), a lower form of interstitial Te (2+), interstitial S (6+), Bi on Te (2+), Bi on O (7+), a lower form of Te on O (4+), Te on O (8+), Te on O (5+), S on Bi (3+), S on Te (4+), S on O (8+), O on Bi (3+) and O on Te (2+) there is only a rough estimate from PBEsol, by which each would pin the Fermi level later. Te on Bi (+) has 6 O at 1.91 to 2.77 Å, where Bi had 6 O at 2.22 to 2.66 Å, and lies 0.3 Å off the site.", "n-type limit: not settled, since the whole cell rearranged around one form of the O vacancy (4−), interstitial O (4−) and O on Te (6−), which might pin first. The structures that did settle put it at 1.38 eV or more, counted from the conduction-band bottom into the gap. With the Fermi level at that value, the Bi vacancy (3−) and the Te vacancy (4−) cost nothing. This is with chemical potentials, counted from the elements at 0 K, of −1.36 eV for Bi, 0.00 eV for Te, −0.85 eV for S and −1.65 eV for O, in equilibrium with elemental Te and solid Bi₂O(SO₄)₂.", "In that growth, with the Fermi level at the conduction-band bottom, the formation energies, in the order in which the acceptors would pin it, are −4.15 eV for the Bi vacancy (3−), −5.53 eV for the Te vacancy (4−), −2.61 eV for Te on S (2−), −1.30 eV for Bi on Te (−), −7.09 eV for the S vacancy (6−), −5.77 eV for O on Bi (5−), −2.28 eV for interstitial O (2−), −3.27 eV for Bi on Te (3−), −4.98 eV for the S vacancy (5−, spin 1/2), −3.88 eV for the O vacancy (4−), −1.84 eV for Bi on Te (2−, spin 1/2), −2.72 eV for Te on S (3−, spin 1/2), −3.62 eV for Te on S (4−), −2.72 eV for Bi on S (3−), −2.64 eV for the O vacancy (3−, spin 1/2), −2.52 eV for the Te vacancy (3−, spin 1/2), −1.66 eV for the O vacancy (2−), −2.86 eV for O on Te (4−), −2.10 eV for S on Bi (3−), −2.79 eV for S on Bi (4−, spin 1/2), −2.57 eV for Te on Bi (4−, spin 1/2), −2.55 eV for O on Bi (4−, spin 1/2), −2.54 eV for the S vacancy (4−), −1.81 eV for Te on Bi (3−), −2.40 eV for S on O (4−), −1.17 eV for S on Te (2−), −1.11 eV for interstitial S (2−), −1.11 eV for Te on Bi (2−, spin 1/2), −2.56 eV for Te on O (5−, spin 1/2), −1.94 eV for Te on O (4−), −1.18 eV for O on Bi (3−), −1.12 eV for S on O (3−, spin 1/2), −0.58 eV for the Bi vacancy (2−, spin 1/2), −0.80 eV for Te on O (3−, spin 1/2), −0.74 eV for the S vacancy (3−, spin 1/2), −0.71 eV for O on Te (3−, spin 1/2), −0.68 eV for interstitial Te (3−, spin 1/2), −0.45 eV for S on O (2−), −0.84 eV for the TeO₃ vacancy (4−), −0.15 eV for Te on Bi (−), −0.27 eV for interstitial Te (2−), −0.04 eV for S on Bi (2−, spin 1/2), 0.04 eV for the O vacancy (−, spin 1/2), 0.26 eV for O on S (4−), 0.14 eV for Te on O (2−), 0.24 eV for Bi on S (2−, spin 1/2), 0.66 eV for Bi on O (4−, spin 1/2), 0.46 eV for the Te vacancy (2−), 0.25 eV for S on Te (−, spin 1/2), 1.14 eV for Bi on O (3−), 0.57 eV for Te on S (−, spin 1/2), 0.63 eV for interstitial O (−, spin 1/2), 1.41 eV for the SO₄ vacancy (2−), 1.47 eV for O on Bi (2−, spin 1/2), 2.03 eV for O on Te (2−), 2.44 eV for Bi on O (2−, spin 1/2), 2.66 eV for interstitial Bi (2−, spin 1/2), 1.51 eV for S on O (−, spin 1/2), 1.53 eV for interstitial S (−, spin 1/2), 1.72 eV for S on Bi (−), 1.84 eV for interstitial Te (−, spin 1/2), 2.02 eV for Te on O (−, spin 1/2), 2.37 eV for the Bi vacancy (−), 5.01 eV for O on S (2−), 2.74 eV for the SO₄ vacancy (−, spin 1/2), 3.04 eV for Bi on S (−), 3.36 eV for Bi on O (−), 3.45 eV for interstitial Bi (−), 3.56 eV for the Te vacancy (−, spin 1/2), 4.48 eV for O on Te (−, spin 1/2), 4.77 eV for O on Bi (−) and 9.49 eV for O on S (−, spin 1/2). For the S vacancy (2−), the TeO₃ vacancy (2−), the TeO₃ vacancy (3−), the TeO₃ vacancy (5−), the SO₄ vacancy (4−), the SO₄ vacancy (3−), a lower form of interstitial Bi (−), interstitial Bi (3−), interstitial Te (4−), interstitial S (4−), a lower form of Bi on O (3−), a lower form of S on Bi (3−), S on Te (4−), a lower form of S on O (4−), O on Bi (7−), O on Te (8−), O on S (6−), O on S (8−) and O on S (3−) there is only a rough estimate from PBEsol, by which each would pin the Fermi level later. Around the Bi vacancy (3−), its 6 nearest O (at first 2.22 to 2.66 Å away) move by 0.1 to 0.4 Å outwards.", "The Te vacancy (3+), the S vacancy (4+), the S vacancy (3+), the O vacancy (4+), the O vacancy (3+), the TeO₃ vacancy (4+), the TeO₃ vacancy (3+), the SO₄ vacancy (4+), the SO₄ vacancy (3+), Bi on Te (3+), Te on Bi (3+), Te on Bi (2+), Te on S (4+), Te on S (3+), O on Te (4+), O on Te (3+), O on S (4+) and O on S (3+) are left out, since each doesn't hold that charge here, and takes electrons from the valence band or from distant atoms. The Bi vacancy (5−) and the Te vacancy (6−) are left out, since each doesn't hold that charge here, and gives electrons to the conduction band or to distant atoms. Whether a defect holds a charge was tested only in PBEsol or r²SCAN, so a state that is left out might be held with the Fermi level between r²SCAN's band edge and HSE06's. A hole or an electron in a wide orbital that is made of a band's own states is taken to move with that band's edge from r²SCAN to HSE06. The formation energies above include that change, which is 2.50 eV for the Te vacancy (4+) and 0.62 eV for O on S (−, spin 1/2).", "The remaining notes are on the crystal's structure and ground state.", "Without spin–orbit coupling, a wide gap in r²SCAN of an oxide of Bi is typically within about 10% of the measured edge of absorption."]}, "run_times": {"this_property": ["Our DFT code, r²SCAN single point (30 atoms, 3×3×3 k-mesh): 16 s on 4 vCPUs (AMD EPYC).", "Our DFT code, HSE06 single point with band energies (30 atoms, 16 k-points, bands at 2 k-points): 2.5 min on 16 vCPUs (AMD EPYC).", "Our DFT code, r²SCAN single point with band energies (30 atoms, 48 k-points, bands at 4 k-points): 12 s on 16 vCPUs (AMD EPYC).", "Our DFT code, r²SCAN DFPT Γ-point phonons, permittivity and Born charges with their ground state (30 atoms, 3×3×3 k-mesh, further k-points of its own for the field's response): 1.8 min on 16 vCPUs (AMD EPYC).", "Our DFT code, r²SCAN DFPT Γ-point phonons with their ground state (30 atoms, 100 k-points): 4.0 min on 16 vCPUs (AMD EPYC).", "pydefect, finite-size charge corrections, 562 runs: 2 to 4 s each on 4 vCPUs, summing to 21 min.", "Our DFT code, r²SCAN DFPT permittivity and Born charges with their ground state (30 atoms, 3×3×3 k-mesh, further k-points of its own for the field's response): 28 s on 16 vCPUs (AMD EPYC).", "Our DFT code, RPA@r²SCAN dielectric matrix at one q-point with its ground state (30 atoms, 1 k-point, 1,869 empty bands, 150 eV screening cutoff): 63 s on 16 vCPUs (AMD EPYC).", "Our DFT code, DD-RSH-CAM single point (30 atoms, 16 k-points): 2.2 min on 16 vCPUs (AMD EPYC).", "Our DFT code, DD-RSH-CAM's screened stand-in single point with band energies (30 atoms, 16 k-points, bands at 2 k-points): 3.7 min on 16 vCPUs (AMD EPYC).", "Its runs, timed or not, include those on the perfect crystal, and any on an element, but not those behind its hull of competing phases."]}}